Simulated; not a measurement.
{"material": "amorphous La₀.₇Si₀.₃O₁.₆₅ on GaN", "family": "amorphous insulators on GaN and silicon carbide", "design": {"channel": "GaN", "host": "La", "guest": "Si", "share": 0.3, "nitrogen": 0}, "what": "one periodic stack of amorphous La₀.₇Si₀.₃O₁.₆₅ and GaN(0001), with two interfaces", "formula": "Ga120La28H18N120O75Si12", "method": "Quenched from the melt with the learned potential PET-MAD, and partly relaxed in r²SCAN with the channel's inner planes held. The barriers use this stack's line-up, HSE06 edges for the channel, and dielectric-dependent PBE0 edges for the vibrating glass. The channel is two mirrored halves, whose backs are capped with hydrogen and face each other across a gap.", "check_against_measurements": {"summary": "Barriers for holes were compared with 18 photoemission values from three groups, mostly of simple oxides on GaN. A change of insulator within one group's values was 0.63 eV off, against 1.03 eV for predicting no change, but among the metal oxides alone it was hardly better than predicting no change. Barriers for electrons failed the same check (1.6 eV off, no better than no change), and oxynitrides, the interface's own dipole and the other properties are unchecked.", "properties": {"barrier for holes": {"bar": "missed, with an error in a change of 0.63 eV, where 0.5 was allowed and predicting no change gives 1.03", "least_change_taken_as_resolved": "0.65 eV"}}, "failed": {"barrier for electrons": "an error in a change of 1.63 eV, against a bar of 0.50 and 1.60 for predicting no change"}}, "known_limit": "Against 12 measured cases on GaN and SiC, ten of this method's conduction edges were within about 0.8 eV, as often high as low. MgO's was about 3 eV too low, and that of an oxide of Al and Ti 1.5 eV too high. So a change in the barrier for electrons between insulators was no better than predicting none.", "caveats": ["By our own rule, a cell is partly crystallised if its cations' strongest Bragg peak is over half a perfect crystal's. Glassy ones have 0.15 to 0.4 of it, and some lie between.", "The hybrid's gaps of these glasses can miss those of real films by about 2 eV either way. Silica's is 9.9 eV against a measured 8.9 (Afanas'ev and Stesmans, 2000), and MgO's barriers on GaN are 2.3 eV for holes and 0.1 for electrons, against a measured 1.2 and 2.8 (Supardan and colleagues, 2019)."], "against_photoemission": "This very pair wasn't compared. In the check's La₂O₃ on GaN, the barrier for holes is 0.97 eV below one group's measured value. This design may miss by another amount.", "quench_ps": 13.8, "partly_crystallised": false, "strongest_bragg_peak_of_the_cations": 0.248, "barriers_ev": {"electrons": 2.369, "holes": 0.515}, "r2scan_gap_at_one_k_point_ev": 2.186, "largest_force_left_ev_angstrom": 0.298, "structure_from_learned_potential": {"lattice_angstrom": [[9.567, 5.524, 0.0], [-9.567, 5.524, 0.0], [0.0, 0.0, 48.22]], "sites_fractional": [["Ga", 0.9988, 0.4941, 0.5818], ["Ga", 0.1718, 0.8405, 0.5842], ["Ga", 0.005, 0.0017, 0.5731], ["Ga", 0.1752, 0.3363, 0.5805], ["Ga", 0.3367, 0.6657, 0.5837], ["Ga", 0.3383, 0.1718, 0.5806], ["Ga", 0.5096, 0.4975, 0.5836], ["Ga", 0.6738, 0.8305, 0.5841], ["Ga", 0.5024, 0.9987, 0.5739], ["Ga", 0.6632, 0.3231, 0.5834], ["Ga", 0.8373, 0.6649, 0.583], ["Ga", 0.8413, 0.1677, 0.5799], ["N", 0.1668, 0.6673, 0.5707], ["N", 0.3365, 0.0014, 0.5679], ["N", 0.1693, 0.1691, 0.5665], ["N", 0.3428, 0.5029, 0.5692], ["N", 0.5056, 0.8318, 0.5693], ["N", 0.506, 0.3332, 0.5676], ["N", 0.6733, 0.6681, 0.5689], ["N", 0.8351, 0.9981, 0.5679], ["N", 0.6726, 0.163, 0.5676], ["N", 0.8324, 0.4943, 0.5697], ["N", 0.0046, 0.8335, 0.5684], ["N", 0.0052, 0.3343, 0.5672], ["Ga", 0.1667, 0.6666, 0.5291], ["Ga", 0.3316, 1.0, 0.5271], ["Ga", 0.1686, 0.1691, 0.5263], ["Ga", 0.3358, 0.5009, 0.5286], ["Ga", 0.5006, 0.8306, 0.5277], ["Ga", 0.5016, 0.3346, 0.528], ["Ga", 0.6673, 0.6663, 0.5287], ["Ga", 0.8311, 0.9991, 0.527], ["Ga", 0.6688, 0.1688, 0.5268], ["Ga", 0.8328, 0.4989, 0.5287], ["Ga", 0.0001, 0.8305, 0.5273], ["Ga", 0.0012, 0.3343, 0.5273], ["N", 0.0, 0.5, 0.5147], ["N", 0.1667, 0.8333, 0.5147], ["N", 0.0, 0.0, 0.5147], ["N", 0.1667, 0.3333, 0.5147], ["N", 0.3333, 0.6667, 0.5147], ["N", 0.3333, 0.1667, 0.5147], ["N", 0.5, 0.5, 0.5147], ["N", 0.6667, 0.8333, 0.5147], ["N", 0.5, 0.0, 0.5147], ["N", 0.6667, 0.3333, 0.5147], ["N", 0.8333, 0.6667, 0.5147], ["N", 0.8333, 0.1667, 0.5147], ["Ga", 0.0, 0.5, 0.4741], ["Ga", 0.1667, 0.8333, 0.4741], ["Ga", 0.0, 0.0, 0.4741], ["Ga", 0.1667, 0.3333, 0.4741], ["Ga", 0.3333, 0.6667, 0.4741], ["Ga", 0.3333, 0.1667, 0.4741], ["Ga", 0.5, 0.5, 0.4741], ["Ga", 0.6667, 0.8333, 0.4741], ["Ga", 0.5, 0.0, 0.4741], ["Ga", 0.6667, 0.3333, 0.4741], ["Ga", 0.8333, 0.6667, 0.4741], ["Ga", 0.8333, 0.1667, 0.4741], ["N", 0.1667, 0.6667, 0.4609], ["N", 0.3333, 1.0, 0.4609], ["N", 0.1667, 0.1667, 0.4609], ["N", 0.3333, 0.5, 0.4609], ["N", 0.5, 0.8333, 0.4609], ["N", 0.5, 0.3333, 0.4609], ["N", 0.6667, 0.6667, 0.4609], ["N", 0.8333, 1.0, 0.4609], ["N", 0.6667, 0.1667, 0.4609], ["N", 0.8333, 0.5, 0.4609], ["N", 0.0, 0.8333, 0.4609], ["N", 1.0, 0.3333, 0.4609], ["Ga", 0.1667, 0.6667, 0.4203], ["Ga", 0.3333, 1.0, 0.4203], ["Ga", 0.1667, 0.1667, 0.4203], ["Ga", 0.3333, 0.5, 0.4203], ["Ga", 0.5, 0.8333, 0.4203], ["Ga", 0.5, 0.3333, 0.4203], ["Ga", 0.6667, 0.6667, 0.4203], ["Ga", 0.8333, 1.0, 0.4203], ["Ga", 0.6667, 0.1667, 0.4203], ["Ga", 0.8333, 0.5, 0.4203], ["Ga", 0.0, 0.8333, 0.4203], ["Ga", 1.0, 0.3333, 0.4203], ["N", 0.0, 0.5, 0.407], ["N", 0.1667, 0.8333, 0.407], ["N", 0.0, 0.0, 0.407], ["N", 0.1667, 0.3333, 0.407], ["N", 0.3333, 0.6667, 0.407], ["N", 0.3333, 0.1667, 0.407], ["N", 0.5, 0.5, 0.407], ["N", 0.6667, 0.8333, 0.407], ["N", 0.5, 0.0, 0.407], ["N", 0.6667, 0.3333, 0.407], ["N", 0.8333, 0.6667, 0.407], ["N", 0.8333, 0.1667, 0.407], ["Ga", 0.0, 0.5, 0.3664], ["Ga", 0.1667, 0.8333, 0.3664], ["Ga", 0.0, 0.0, 0.3664], ["Ga", 0.1667, 0.3333, 0.3664], ["Ga", 0.3333, 0.6667, 0.3664], ["Ga", 0.3333, 0.1667, 0.3664], ["Ga", 0.5, 0.5, 0.3664], ["Ga", 0.6667, 0.8333, 0.3664], ["Ga", 0.5, 0.0, 0.3664], ["Ga", 0.6667, 0.3333, 0.3664], ["Ga", 0.8333, 0.6667, 0.3664], ["Ga", 0.8333, 0.1667, 0.3664], ["N", 0.1667, 0.6667, 0.3531], ["N", 0.3333, 1.0, 0.3531], ["N", 0.1667, 0.1667, 0.3531], ["N", 0.3333, 0.5, 0.3531], ["N", 0.5, 0.8333, 0.3531], ["N", 0.5, 0.3333, 0.3531], ["N", 0.6667, 0.6667, 0.3531], ["N", 0.8333, 1.0, 0.3531], ["N", 0.6667, 0.1667, 0.3531], ["N", 0.8333, 0.5, 0.3531], ["N", 0.0, 0.8333, 0.3531], ["N", 1.0, 0.3333, 0.3531], ["H", 0.3333, 1.0, 0.332], ["H", 0.1667, 0.1667, 0.332], ["H", 0.3333, 0.5, 0.332], ["H", 0.5, 0.8333, 0.332], ["H", 0.6667, 0.6667, 0.332], ["H", 0.6667, 0.1667, 0.332], ["H", 0.8333, 0.5, 0.332], ["H", 0.0, 0.8333, 0.332], ["H", 1.0, 0.3333, 0.332], ["Ga", 0.0021, 0.4961, 0.0003], ["Ga", 0.1606, 0.8267, 0.9981], ["Ga", 0.989, 0.9921, 0.9979], ["Ga", 0.1627, 0.3209, 0.9975], ["Ga", 0.3311, 0.6588, 0.0029], ["Ga", 0.33, 0.1593, 0.999], ["Ga", 0.4936, 0.4895, 0.0003], ["Ga", 0.6605, 0.8267, 0.0046], ["Ga", 0.4937, 0.9918, 0.9986], ["Ga", 0.6665, 0.3344, 0.9989], ["Ga", 0.8288, 0.6648, 0.013], ["Ga", 0.8284, 0.1652, 0.9986], ["N", 0.1653, 0.6639, 0.0133], ["N", 0.327, 0.9916, 0.0125], ["N", 0.1606, 0.1549, 0.0124], ["N", 0.3269, 0.4882, 0.0137], ["N", 0.495, 0.8299, 0.0149], ["N", 0.4972, 0.3271, 0.0129], ["N", 0.6581, 0.6574, 0.0159], ["N", 0.8281, 0.9977, 0.0132], ["N", 0.6609, 0.1642, 0.0121], ["N", 0.834, 0.4978, 0.014], ["N", 0.9979, 0.8319, 0.0139], ["N", 0.9983, 0.3283, 0.0125], ["Ga", 0.1665, 0.6669, 0.0539], ["Ga", 0.3331, 0.9994, 0.0531], ["Ga", 0.1666, 0.1659, 0.053], ["Ga", 0.3316, 0.4973, 0.0539], ["Ga", 0.4985, 0.834, 0.0548], ["Ga", 0.4994, 0.332, 0.0535], ["Ga", 0.6622, 0.6652, 0.0564], ["Ga", 0.8343, 0.0014, 0.0538], ["Ga", 0.6658, 0.1656, 0.053], ["Ga", 0.8334, 0.4955, 0.0553], ["Ga", 0.0047, 0.8381, 0.055], ["Ga", 0.0006, 0.3321, 0.0532], ["N", 0.0, 0.5, 0.0671], ["N", 0.1667, 0.8333, 0.0671], ["N", 0.0, 0.0, 0.0671], ["N", 0.1667, 0.3333, 0.0671], ["N", 0.3333, 0.6667, 0.0671], ["N", 0.3333, 0.1667, 0.0671], ["N", 0.5, 0.5, 0.0671], ["N", 0.6667, 0.8333, 0.0671], ["N", 0.5, 0.0, 0.0671], ["N", 0.6667, 0.3333, 0.0671], ["N", 0.8333, 0.6667, 0.0671], ["N", 0.8333, 0.1667, 0.0671], ["Ga", 0.0, 0.5, 0.1077], ["Ga", 0.1667, 0.8333, 0.1077], ["Ga", 0.0, 0.0, 0.1077], ["Ga", 0.1667, 0.3333, 0.1077], ["Ga", 0.3333, 0.6667, 0.1077], ["Ga", 0.3333, 0.1667, 0.1077], ["Ga", 0.5, 0.5, 0.1077], ["Ga", 0.6667, 0.8333, 0.1077], ["Ga", 0.5, 0.0, 0.1077], ["Ga", 0.6667, 0.3333, 0.1077], ["Ga", 0.8333, 0.6667, 0.1077], ["Ga", 0.8333, 0.1667, 0.1077], ["N", 0.1667, 0.6667, 0.121], ["N", 0.3333, 1.0, 0.121], ["N", 0.1667, 0.1667, 0.121], ["N", 0.3333, 0.5, 0.121], ["N", 0.5, 0.8333, 0.121], ["N", 0.5, 0.3333, 0.121], ["N", 0.6667, 0.6667, 0.121], ["N", 0.8333, 1.0, 0.121], ["N", 0.6667, 0.1667, 0.121], ["N", 0.8333, 0.5, 0.121], ["N", 0.0, 0.8333, 0.121], ["N", 1.0, 0.3333, 0.121], ["Ga", 0.1667, 0.6667, 0.1616], ["Ga", 0.3333, 1.0, 0.1616], ["Ga", 0.1667, 0.1667, 0.1616], ["Ga", 0.3333, 0.5, 0.1616], ["Ga", 0.5, 0.8333, 0.1616], ["Ga", 0.5, 0.3333, 0.1616], ["Ga", 0.6667, 0.6667, 0.1616], ["Ga", 0.8333, 1.0, 0.1616], ["Ga", 0.6667, 0.1667, 0.1616], ["Ga", 0.8333, 0.5, 0.1616], ["Ga", 0.0, 0.8333, 0.1616], ["Ga", 1.0, 0.3333, 0.1616], ["N", 0.0, 0.5, 0.1749], ["N", 0.1667, 0.8333, 0.1749], ["N", 0.0, 0.0, 0.1749], ["N", 0.1667, 0.3333, 0.1749], ["N", 0.3333, 0.6667, 0.1749], ["N", 0.3333, 0.1667, 0.1749], ["N", 0.5, 0.5, 0.1749], ["N", 0.6667, 0.8333, 0.1749], ["N", 0.5, 0.0, 0.1749], ["N", 0.6667, 0.3333, 0.1749], ["N", 0.8333, 0.6667, 0.1749], ["N", 0.8333, 0.1667, 0.1749], ["Ga", 0.0, 0.5, 0.2154], ["Ga", 0.1667, 0.8333, 0.2154], ["Ga", 0.0, 0.0, 0.2154], ["Ga", 0.1667, 0.3333, 0.2154], ["Ga", 0.3333, 0.6667, 0.2154], ["Ga", 0.3333, 0.1667, 0.2154], ["Ga", 0.5, 0.5, 0.2154], ["Ga", 0.6667, 0.8333, 0.2154], ["Ga", 0.5, 0.0, 0.2154], ["Ga", 0.6667, 0.3333, 0.2154], ["Ga", 0.8333, 0.6667, 0.2154], ["Ga", 0.8333, 0.1667, 0.2154], ["N", 0.1667, 0.6667, 0.2287], ["N", 0.3333, 1.0, 0.2287], ["N", 0.1667, 0.1667, 0.2287], ["N", 0.3333, 0.5, 0.2287], ["N", 0.5, 0.8333, 0.2287], ["N", 0.5, 0.3333, 0.2287], ["N", 0.6667, 0.6667, 0.2287], ["N", 0.8333, 1.0, 0.2287], ["N", 0.6667, 0.1667, 0.2287], ["N", 0.8333, 0.5, 0.2287], ["N", 0.0, 0.8333, 0.2287], ["N", 1.0, 0.3333, 0.2287], ["H", 0.3333, 1.0, 0.2499], ["H", 0.1667, 0.1667, 0.2499], ["H", 0.3333, 0.5, 0.2499], ["H", 0.5, 0.8333, 0.2499], ["H", 0.6667, 0.6667, 0.2499], ["H", 0.6667, 0.1667, 0.2499], ["H", 0.8333, 0.5, 0.2499], ["H", 0.0, 0.8333, 0.2499], ["H", 1.0, 0.3333, 0.2499], ["La", 0.7178, 0.4652, 0.6476], ["Si", 0.0278, 0.742, 0.7003], ["Si", 0.9224, 0.3854, 0.7731], ["O", 0.3441, 0.1572, 0.9607], ["La", 0.7384, 0.961, 0.9358], ["O", 0.8535, 0.0292, 0.6757], ["Si", 0.3768, 0.3895, 0.7872], ["La", 0.8741, 0.3959, 0.8412], ["La", 0.6616, 0.6918, 0.7145], ["O", 0.6536, 0.8172, 0.7642], ["O", 0.8209, 0.1678, 0.9606], ["O", 0.9312, 0.9878, 0.8143], ["O", 0.1854, 0.8709, 0.6214], ["O", 0.1602, 0.346, 0.6181], ["O", 0.1968, 0.5466, 0.8146], ["O", 0.9524, 0.8076, 0.8618], ["Si", 0.0128, 0.3181, 0.6301], ["O", 0.6396, 0.2336, 0.8203], ["O", 0.3851, 0.7674, 0.7773], ["O", 0.6337, 0.7798, 0.9676], ["O", 0.7039, 0.0957, 0.8548], ["O", 0.5453, 0.5051, 0.6204], ["O", 0.8711, 0.6731, 0.6202], ["O", 0.9516, 0.6208, 0.677], ["Si", 0.0124, 0.1579, 0.6797], ["O", 0.9072, 0.4971, 0.7931], ["La", 0.8322, 0.0535, 0.7753], ["O", 0.805, 0.9118, 0.8953], ["La", 0.8321, 0.7344, 0.814], ["O", 0.413, 0.2628, 0.7919], ["O", 0.977, 0.3034, 0.7964], ["O", 0.0672, 0.212, 0.7109], ["O", 0.0197, 0.6114, 0.8669], ["La", 0.4577, 0.6006, 0.6519], ["La", 0.1473, 0.0418, 0.7237], ["O", 0.2266, 0.3188, 0.807], ["La", 0.1473, 0.0801, 0.9334], ["O", 0.6137, 0.0428, 0.9087], ["La", 0.6645, 0.0075, 0.6491], ["O", 0.2557, 0.9449, 0.9053], ["O", 0.1805, 0.5552, 0.9127], ["La", 0.473, 0.7267, 0.8195], ["O", 0.6473, 0.2737, 0.6196], ["La", 0.1651, 0.0534, 0.7978], ["O", 0.8761, 0.1768, 0.618], ["O", 0.0927, 0.2039, 0.9012], ["O", 0.2253, 0.0899, 0.8473], ["La", 0.2508, 0.4601, 0.8794], ["O", 0.5116, 0.6979, 0.9216], ["O", 0.6852, 0.7663, 0.8382], ["La", 0.6243, 0.6733, 0.8815], ["La", 0.3895, 0.8432, 0.6997], ["La", 0.1489, 0.7104, 0.7752], ["O", 0.7696, 0.5457, 0.8512], ["La", 0.4639, 0.28, 0.8477], ["O", 0.9516, 0.9551, 0.9604], ["La", 0.5331, 0.1797, 0.936], ["O", 0.933, 0.8182, 0.7051], ["O", 0.9928, 0.4534, 0.6216], ["O", 0.3546, 0.6512, 0.9649], ["O", 0.4442, 0.4274, 0.8761], ["O", 0.4912, 0.5272, 0.8031], ["La", 0.5128, 0.1593, 0.7599], ["O", 0.4839, 0.9762, 0.9604], ["La", 0.3289, 0.0974, 0.6533], ["La", 0.8878, 0.8408, 0.6524], ["O", 0.5647, 0.8115, 0.6788], ["La", 0.2102, 0.8794, 0.859], ["O", 0.0155, 0.0252, 0.7598], ["Si", 0.5963, 0.073, 0.8282], ["O", 0.6342, 0.9945, 0.8048], ["O", 0.3247, 0.3969, 0.7568], ["O", 0.6237, 0.4701, 0.7225], ["Si", 0.1244, 0.3801, 0.815], ["O", 0.0563, 0.4697, 0.7533], ["O", 0.6934, 0.6538, 0.6694], ["O", 0.1202, 0.798, 0.9605], ["O", 0.5261, 0.3136, 0.675], ["O", 0.4191, 0.6721, 0.8643], ["O", 0.1454, 0.2827, 0.9604], ["O", 0.26, 0.6185, 0.6812], ["O", 0.1744, 0.8634, 0.6846], ["Si", 0.4929, 0.649, 0.9533], ["O", 0.4082, 0.4481, 0.6961], ["Si", 0.8973, 0.6481, 0.8728], ["O", 0.0843, 0.7206, 0.7296], ["La", 0.9557, 0.0514, 0.8628], ["O", 0.3457, 0.6833, 0.6212], ["O", 0.5433, 0.9641, 0.7414], ["La", 0.1509, 0.6776, 0.6456], ["O", 0.8369, 0.6259, 0.9042], ["O", 0.314, 0.187, 0.6161], ["O", 0.9918, 0.5062, 0.9622], ["O", 0.4611, 0.9883, 0.6625], ["O", 0.689, 0.3778, 0.9613], ["La", 0.2873, 0.7792, 0.9314], ["La", 0.0118, 0.3427, 0.9331], ["O", 0.0587, 0.3202, 0.8457], ["Si", 0.6879, 0.1594, 0.885], ["O", 0.6992, 0.8501, 0.6217], ["La", 0.2233, 0.4585, 0.721], ["O", 0.4334, 0.9815, 0.8368], ["O", 0.0818, 0.8173, 0.8089], ["O", 0.0172, 0.2945, 0.6634], ["O", 0.59, 0.2309, 0.882], ["O", 0.4, 0.2105, 0.7212], ["O", 0.1078, 0.0914, 0.6692], ["O", 0.28, 0.993, 0.7616], ["La", 0.8759, 0.6134, 0.9498], ["O", 0.4996, 0.5116, 0.962], ["Si", 0.509, 0.8137, 0.7548], ["Si", 0.4892, 0.3606, 0.7044], ["O", 0.4433, 0.6945, 0.7305], ["O", 0.8476, 0.2789, 0.8915], ["O", 0.7832, 0.2525, 0.7614]]}, "structure_after_r2scan": {"lattice_angstrom": [[9.567, 5.524, 0.0], [-9.567, 5.524, 0.0], [0.0, 0.0, 48.22]], "sites_fractional": [["Ga", 0.9991, 0.4959, 0.5817], ["Ga", 0.1727, 0.8419, 0.5839], ["Ga", 0.005, 0.0028, 0.5744], ["Ga", 0.1753, 0.3372, 0.5813], ["Ga", 0.3316, 0.6664, 0.5839], ["Ga", 0.3393, 0.1743, 0.5809], ["Ga", 0.5085, 0.5014, 0.5841], ["Ga", 0.6712, 0.8333, 0.5845], ["Ga", 0.5016, 0.9998, 0.5741], ["Ga", 0.6662, 0.3274, 0.5841], ["Ga", 0.8372, 0.67, 0.5849], ["Ga", 0.8424, 0.1692, 0.5805], ["N", 0.165, 0.6688, 0.5698], ["N", 0.3369, 0.0042, 0.5677], ["N", 0.169, 0.1703, 0.5667], ["N", 0.3411, 0.5044, 0.5693], ["N", 0.5024, 0.8318, 0.5691], ["N", 0.5081, 0.3371, 0.5681], ["N", 0.6738, 0.6717, 0.5693], ["N", 0.8353, 0.9999, 0.5681], ["N", 0.6729, 0.1651, 0.5681], ["N", 0.8335, 0.4997, 0.5702], ["N", 0.0041, 0.8347, 0.5686], ["N", 0.0055, 0.3357, 0.5672], ["Ga", 0.1663, 0.6667, 0.5291], ["Ga", 0.3316, 0.0003, 0.5273], ["Ga", 0.1682, 0.1691, 0.5268], ["Ga", 0.3355, 0.501, 0.5289], ["Ga", 0.5002, 0.8304, 0.528], ["Ga", 0.5021, 0.3353, 0.5284], ["Ga", 0.6677, 0.6669, 0.5292], ["Ga", 0.8315, 0.9993, 0.5275], ["Ga", 0.669, 0.1691, 0.5273], ["Ga", 0.833, 0.5002, 0.5293], ["Ga", 0.9997, 0.8306, 0.5279], ["Ga", 0.0015, 0.3345, 0.5276], ["N", 0.0, 0.5, 0.5147], ["N", 0.1667, 0.8333, 0.5147], ["N", 0.0, 0.0, 0.5147], ["N", 0.1667, 0.3333, 0.5147], ["N", 0.3333, 0.6667, 0.5147], ["N", 0.3333, 0.1667, 0.5147], ["N", 0.5, 0.5, 0.5147], ["N", 0.6667, 0.8333, 0.5147], ["N", 0.5, 0.0, 0.5147], ["N", 0.6667, 0.3333, 0.5147], ["N", 0.8333, 0.6667, 0.5147], ["N", 0.8333, 0.1667, 0.5147], ["Ga", 0.0, 0.5, 0.4741], ["Ga", 0.1667, 0.8333, 0.4741], ["Ga", 0.0, 0.0, 0.4741], ["Ga", 0.1667, 0.3333, 0.4741], ["Ga", 0.3333, 0.6667, 0.4741], ["Ga", 0.3333, 0.1667, 0.4741], ["Ga", 0.5, 0.5, 0.4741], ["Ga", 0.6667, 0.8333, 0.4741], ["Ga", 0.5, 0.0, 0.4741], ["Ga", 0.6667, 0.3333, 0.4741], ["Ga", 0.8333, 0.6667, 0.4741], ["Ga", 0.8333, 0.1667, 0.4741], ["N", 0.1667, 0.6667, 0.4609], ["N", 0.3333, 1.0, 0.4609], ["N", 0.1667, 0.1667, 0.4609], ["N", 0.3333, 0.5, 0.4609], ["N", 0.5, 0.8333, 0.4609], ["N", 0.5, 0.3333, 0.4609], ["N", 0.6667, 0.6667, 0.4609], ["N", 0.8333, 1.0, 0.4609], ["N", 0.6667, 0.1667, 0.4609], ["N", 0.8333, 0.5, 0.4609], ["N", 0.0, 0.8333, 0.4609], ["N", 1.0, 0.3333, 0.4609], ["Ga", 0.1667, 0.6667, 0.4203], ["Ga", 0.3333, 1.0, 0.4203], ["Ga", 0.1667, 0.1667, 0.4203], ["Ga", 0.3333, 0.5, 0.4203], ["Ga", 0.5, 0.8333, 0.4203], ["Ga", 0.5, 0.3333, 0.4203], ["Ga", 0.6667, 0.6667, 0.4203], ["Ga", 0.8333, 1.0, 0.4203], ["Ga", 0.6667, 0.1667, 0.4203], ["Ga", 0.8333, 0.5, 0.4203], ["Ga", 0.0, 0.8333, 0.4203], ["Ga", 1.0, 0.3333, 0.4203], ["N", 0.0, 0.5, 0.407], ["N", 0.1667, 0.8333, 0.407], ["N", 0.0, 0.0, 0.407], ["N", 0.1667, 0.3333, 0.407], ["N", 0.3333, 0.6667, 0.407], ["N", 0.3333, 0.1667, 0.407], ["N", 0.5, 0.5, 0.407], ["N", 0.6667, 0.8333, 0.407], ["N", 0.5, 0.0, 0.407], ["N", 0.6667, 0.3333, 0.407], ["N", 0.8333, 0.6667, 0.407], ["N", 0.8333, 0.1667, 0.407], ["Ga", 0.0, 0.5, 0.3664], ["Ga", 0.1667, 0.8333, 0.3664], ["Ga", 0.0, 0.0, 0.3664], ["Ga", 0.1667, 0.3333, 0.3664], ["Ga", 0.3333, 0.6667, 0.3664], ["Ga", 0.3333, 0.1667, 0.3664], ["Ga", 0.5, 0.5, 0.3664], ["Ga", 0.6667, 0.8333, 0.3664], ["Ga", 0.5, 0.0, 0.3664], ["Ga", 0.6667, 0.3333, 0.3664], ["Ga", 0.8333, 0.6667, 0.3664], ["Ga", 0.8333, 0.1667, 0.3664], ["N", 0.1667, 0.6667, 0.3531], ["N", 0.3333, 1.0, 0.3531], ["N", 0.1667, 0.1667, 0.3531], ["N", 0.3333, 0.5, 0.3531], ["N", 0.5, 0.8333, 0.3531], ["N", 0.5, 0.3333, 0.3531], ["N", 0.6667, 0.6667, 0.3531], ["N", 0.8333, 1.0, 0.3531], ["N", 0.6667, 0.1667, 0.3531], ["N", 0.8333, 0.5, 0.3531], ["N", 0.0, 0.8333, 0.3531], ["N", 1.0, 0.3333, 0.3531], ["H", 0.3333, 1.0, 0.332], ["H", 0.1667, 0.1667, 0.332], ["H", 0.3333, 0.5, 0.332], ["H", 0.5, 0.8333, 0.332], ["H", 0.6667, 0.6667, 0.332], ["H", 0.6667, 0.1667, 0.332], ["H", 0.8333, 0.5, 0.332], ["H", 0.0, 0.8333, 0.332], ["H", 1.0, 0.3333, 0.332], ["Ga", 0.0005, 0.4978, 0.9998], ["Ga", 0.1584, 0.8284, 0.9979], ["Ga", 0.9872, 0.9944, 0.9981], ["Ga", 0.1609, 0.3235, 0.9972], ["Ga", 0.3295, 0.6611, 0.0027], ["Ga", 0.3265, 0.1606, 0.9987], ["Ga", 0.491, 0.4903, 0.9995], ["Ga", 0.659, 0.8269, 0.0043], ["Ga", 0.4936, 0.9942, 0.9973], ["Ga", 0.6631, 0.3339, 0.9975], ["Ga", 0.8287, 0.6656, 0.0121], ["Ga", 0.8297, 0.1686, 0.9994], ["N", 0.1637, 0.6656, 0.0133], ["N", 0.3268, 0.9932, 0.0121], ["N", 0.1585, 0.1575, 0.0126], ["N", 0.3261, 0.4907, 0.0136], ["N", 0.4942, 0.8321, 0.0146], ["N", 0.4952, 0.3284, 0.0126], ["N", 0.6575, 0.6575, 0.0155], ["N", 0.8256, 0.9979, 0.0136], ["N", 0.6595, 0.1659, 0.0119], ["N", 0.8313, 0.4976, 0.0137], ["N", 0.9967, 0.8338, 0.0141], ["N", 0.9989, 0.332, 0.0131], ["Ga", 0.1662, 0.6671, 0.0536], ["Ga", 0.3333, 0.9995, 0.0526], ["Ga", 0.1662, 0.1663, 0.0528], ["Ga", 0.3314, 0.4974, 0.0536], ["Ga", 0.4984, 0.8346, 0.0543], ["Ga", 0.4992, 0.3322, 0.053], ["Ga", 0.6622, 0.665, 0.0559], ["Ga", 0.8338, 0.0014, 0.0537], ["Ga", 0.6651, 0.1659, 0.0526], ["Ga", 0.833, 0.4954, 0.0547], ["Ga", 0.0043, 0.838, 0.0547], ["Ga", 0.0009, 0.3328, 0.0532], ["N", 0.0, 0.5, 0.0671], ["N", 0.1667, 0.8333, 0.0671], ["N", 0.0, 0.0, 0.0671], ["N", 0.1667, 0.3333, 0.0671], ["N", 0.3333, 0.6667, 0.0671], ["N", 0.3333, 0.1667, 0.0671], ["N", 0.5, 0.5, 0.0671], ["N", 0.6667, 0.8333, 0.0671], ["N", 0.5, 0.0, 0.0671], ["N", 0.6667, 0.3333, 0.0671], ["N", 0.8333, 0.6667, 0.0671], ["N", 0.8333, 0.1667, 0.0671], ["Ga", 0.0, 0.5, 0.1077], ["Ga", 0.1667, 0.8333, 0.1077], ["Ga", 0.0, 0.0, 0.1077], ["Ga", 0.1667, 0.3333, 0.1077], ["Ga", 0.3333, 0.6667, 0.1077], ["Ga", 0.3333, 0.1667, 0.1077], ["Ga", 0.5, 0.5, 0.1077], ["Ga", 0.6667, 0.8333, 0.1077], ["Ga", 0.5, 0.0, 0.1077], ["Ga", 0.6667, 0.3333, 0.1077], ["Ga", 0.8333, 0.6667, 0.1077], ["Ga", 0.8333, 0.1667, 0.1077], ["N", 0.1667, 0.6667, 0.121], ["N", 0.3333, 1.0, 0.121], ["N", 0.1667, 0.1667, 0.121], ["N", 0.3333, 0.5, 0.121], ["N", 0.5, 0.8333, 0.121], ["N", 0.5, 0.3333, 0.121], ["N", 0.6667, 0.6667, 0.121], ["N", 0.8333, 1.0, 0.121], ["N", 0.6667, 0.1667, 0.121], ["N", 0.8333, 0.5, 0.121], ["N", 0.0, 0.8333, 0.121], ["N", 1.0, 0.3333, 0.121], ["Ga", 0.1667, 0.6667, 0.1616], ["Ga", 0.3333, 1.0, 0.1616], ["Ga", 0.1667, 0.1667, 0.1616], ["Ga", 0.3333, 0.5, 0.1616], ["Ga", 0.5, 0.8333, 0.1616], ["Ga", 0.5, 0.3333, 0.1616], ["Ga", 0.6667, 0.6667, 0.1616], ["Ga", 0.8333, 1.0, 0.1616], ["Ga", 0.6667, 0.1667, 0.1616], ["Ga", 0.8333, 0.5, 0.1616], ["Ga", 0.0, 0.8333, 0.1616], ["Ga", 1.0, 0.3333, 0.1616], ["N", 0.0, 0.5, 0.1749], ["N", 0.1667, 0.8333, 0.1749], ["N", 0.0, 0.0, 0.1749], ["N", 0.1667, 0.3333, 0.1749], ["N", 0.3333, 0.6667, 0.1749], ["N", 0.3333, 0.1667, 0.1749], ["N", 0.5, 0.5, 0.1749], ["N", 0.6667, 0.8333, 0.1749], ["N", 0.5, 0.0, 0.1749], ["N", 0.6667, 0.3333, 0.1749], ["N", 0.8333, 0.6667, 0.1749], ["N", 0.8333, 0.1667, 0.1749], ["Ga", 0.0, 0.5, 0.2154], ["Ga", 0.1667, 0.8333, 0.2154], ["Ga", 0.0, 0.0, 0.2154], ["Ga", 0.1667, 0.3333, 0.2154], ["Ga", 0.3333, 0.6667, 0.2154], ["Ga", 0.3333, 0.1667, 0.2154], ["Ga", 0.5, 0.5, 0.2154], ["Ga", 0.6667, 0.8333, 0.2154], ["Ga", 0.5, 0.0, 0.2154], ["Ga", 0.6667, 0.3333, 0.2154], ["Ga", 0.8333, 0.6667, 0.2154], ["Ga", 0.8333, 0.1667, 0.2154], ["N", 0.1667, 0.6667, 0.2287], ["N", 0.3333, 1.0, 0.2287], ["N", 0.1667, 0.1667, 0.2287], ["N", 0.3333, 0.5, 0.2287], ["N", 0.5, 0.8333, 0.2287], ["N", 0.5, 0.3333, 0.2287], ["N", 0.6667, 0.6667, 0.2287], ["N", 0.8333, 1.0, 0.2287], ["N", 0.6667, 0.1667, 0.2287], ["N", 0.8333, 0.5, 0.2287], ["N", 0.0, 0.8333, 0.2287], ["N", 1.0, 0.3333, 0.2287], ["H", 0.3333, 1.0, 0.2499], ["H", 0.1667, 0.1667, 0.2499], ["H", 0.3333, 0.5, 0.2499], ["H", 0.5, 0.8333, 0.2499], ["H", 0.6667, 0.6667, 0.2499], ["H", 0.6667, 0.1667, 0.2499], ["H", 0.8333, 0.5, 0.2499], ["H", 0.0, 0.8333, 0.2499], ["H", 1.0, 0.3333, 0.2499], ["La", 0.6986, 0.4744, 0.6488], ["Si", 0.0022, 0.7401, 0.7007], ["Si", 0.9309, 0.428, 0.7728], ["O", 0.3287, 0.157, 0.961], ["La", 0.7248, 0.9735, 0.9378], ["O", 0.8263, 0.0527, 0.6779], ["Si", 0.4048, 0.4444, 0.7855], ["La", 0.9234, 0.4696, 0.8413], ["La", 0.6226, 0.659, 0.7214], ["O", 0.6618, 0.8546, 0.7609], ["O", 0.8337, 0.1782, 0.9621], ["O", 0.9619, 0.0407, 0.8157], ["O", 0.1876, 0.8758, 0.6208], ["O", 0.1586, 0.3479, 0.6187], ["O", 0.2017, 0.5896, 0.8127], ["O", 0.9905, 0.8789, 0.8647], ["Si", 0.012, 0.3235, 0.6304], ["O", 0.6726, 0.2786, 0.8226], ["O", 0.4037, 0.8102, 0.7772], ["O", 0.6283, 0.7791, 0.9675], ["O", 0.7312, 0.1395, 0.857], ["O", 0.5411, 0.5223, 0.6208], ["O", 0.8625, 0.6866, 0.6226], ["O", 0.9259, 0.6033, 0.681], ["Si", 0.9899, 0.1692, 0.6824], ["O", 0.9208, 0.5445, 0.7922], ["La", 0.8446, 0.0961, 0.7721], ["O", 0.8036, 0.9382, 0.8982], ["La", 0.8655, 0.7978, 0.8138], ["O", 0.4361, 0.3131, 0.7875], ["O", 0.9884, 0.3459, 0.7956], ["O", 0.0462, 0.225, 0.7135], ["O", 0.0608, 0.6842, 0.869], ["La", 0.4386, 0.6114, 0.6526], ["La", 0.118, 0.0252, 0.7249], ["O", 0.2442, 0.3689, 0.8014], ["La", 0.1328, 0.0898, 0.9329], ["O", 0.6688, 0.1172, 0.9108], ["La", 0.6479, 0.0364, 0.6478], ["O", 0.2948, 0.9875, 0.9078], ["O", 0.1822, 0.5619, 0.9131], ["La", 0.497, 0.7789, 0.8201], ["O", 0.6612, 0.2881, 0.6206], ["La", 0.1898, 0.1049, 0.7979], ["O", 0.8774, 0.1808, 0.6184], ["O", 0.089, 0.2234, 0.9006], ["O", 0.2917, 0.1524, 0.8432], ["La", 0.2744, 0.483, 0.8799], ["O", 0.5032, 0.701, 0.921], ["O", 0.7149, 0.8276, 0.8397], ["La", 0.6426, 0.7078, 0.8812], ["La", 0.3788, 0.8631, 0.6982], ["La", 0.1665, 0.7552, 0.776], ["O", 0.8107, 0.6155, 0.851], ["La", 0.5113, 0.3479, 0.8429], ["O", 0.9463, 0.961, 0.9611], ["La", 0.505, 0.1759, 0.9317], ["O", 0.9, 0.8085, 0.7056], ["O", 0.9922, 0.457, 0.6208], ["O", 0.3501, 0.6582, 0.9648], ["O", 0.4735, 0.4666, 0.8762], ["O", 0.5142, 0.5676, 0.8056], ["La", 0.5165, 0.2032, 0.7531], ["O", 0.4875, 0.9802, 0.959], ["La", 0.2912, 0.0938, 0.6541], ["La", 0.8455, 0.8508, 0.6563], ["O", 0.5368, 0.8337, 0.6722], ["La", 0.2526, 0.9429, 0.8588], ["O", 0.007, 0.0305, 0.762], ["Si", 0.6313, 0.1176, 0.8289], ["O", 0.6774, 0.0434, 0.8058], ["O", 0.379, 0.4786, 0.7546], ["O", 0.5884, 0.4257, 0.7224], ["Si", 0.1408, 0.4239, 0.8128], ["O", 0.0658, 0.5106, 0.7527], ["O", 0.6622, 0.6548, 0.674], ["O", 0.1141, 0.7981, 0.9607], ["O", 0.4896, 0.3235, 0.6704], ["O", 0.4318, 0.6987, 0.8633], ["O", 0.1438, 0.2905, 0.9601], ["O", 0.2438, 0.6279, 0.682], ["O", 0.1393, 0.8563, 0.6815], ["Si", 0.4862, 0.6522, 0.9527], ["O", 0.3973, 0.4641, 0.6976], ["Si", 0.9346, 0.7169, 0.8737], ["O", 0.0793, 0.7593, 0.7304], ["La", 0.9329, 0.0803, 0.8623], ["O", 0.3214, 0.6805, 0.6209], ["O", 0.5428, 0.9987, 0.7386], ["La", 0.1234, 0.6766, 0.6465], ["O", 0.8623, 0.6792, 0.9043], ["O", 0.3155, 0.1976, 0.6159], ["O", 0.9887, 0.5082, 0.9621], ["O", 0.4576, 0.0323, 0.6656], ["O", 0.6784, 0.3785, 0.9603], ["La", 0.2752, 0.7793, 0.9312], ["La", 0.0083, 0.3488, 0.9314], ["O", 0.0874, 0.3652, 0.8442], ["Si", 0.7152, 0.2217, 0.8847], ["O", 0.6881, 0.8657, 0.6216], ["La", 0.212, 0.4791, 0.721], ["O", 0.4696, 0.0058, 0.8363], ["O", 0.1087, 0.8658, 0.8108], ["O", 0.0159, 0.3095, 0.664], ["O", 0.5944, 0.2633, 0.8816], ["O", 0.3512, 0.1996, 0.7144], ["O", 0.0713, 0.0885, 0.6713], ["O", 0.2844, 0.0265, 0.7611], ["La", 0.8658, 0.6068, 0.9479], ["O", 0.4888, 0.5125, 0.9614], ["Si", 0.5166, 0.852, 0.7525], ["Si", 0.4546, 0.353, 0.7012], ["O", 0.4444, 0.7289, 0.7286], ["O", 0.8704, 0.3563, 0.8879], ["O", 0.792, 0.2967, 0.7605]]}, "definitions": "The barrier for holes is the channel's valence edge less the insulator's, and that for electrons is the insulator's conduction edge less the channel's. By our own rule, the glass's valence edge passes over one filled level for every 20 anions, which in oxides usually puts it 0.2 to 0.7 eV under the highest, and with nitrogen can put it further. Its conduction edge passes over up to as many empty levels that are spread over fewer than ten atoms.", "run_times": ["r²SCAN and HSE06 on the channel's crystal (4 atoms): 11 s on 16 vCPUs (Intel Xeon).", "melt, quench and vibrations of the glass with PET-MAD, 6 runs (98 atoms): 1,743 to 2,119 s each on 4 vCPUs (AMD EPYC).", "r²SCAN relaxation of the glass in the DFT code, 6 runs (98 atoms): 202 to 848 s each on 16 vCPUs (AMD EPYC, Intel Xeon).", "levels of the glass in the DFT code, once with HSE06 and twice with dielectric-dependent PBE0, 6 runs (98 atoms): 207 to 514 s each on 16 vCPUs (AMD EPYC).", "melt and quench of the insulator on the channel with PET-MAD, 10 runs (283 atoms): 1,240 to 1,668 s each on 16 vCPUs (AMD EPYC).", "r²SCAN relaxation of the stack in the DFT code, 10 runs (373 atoms): 466 to 1,004 s each on 16 vCPUs (AMD EPYC, Intel Xeon)."]}